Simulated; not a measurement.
{"formula": "Tm2Zn17", "space_group": "R-3m", "property": "Bader charges", "method": {"name": "r²SCAN, with Bader's analysis of the density", "program": "our DFT code", "known_error": "In our tests on ten compounds of lanthanides with 4f in the core, our DFT code's charge on the lanthanide was 0.03 to 0.08 e higher than VASP's, and no other element's differed by more."}, "notes": ["Sites are numbered by element in the order of the structure's list, and are given only where an element's atoms differ by 0.05 e or more.", "A Bader charge is not an oxidation state: in a salt it's usually smaller, and in an alloy it also counts how the atoms share the space.", "Our own script averages the atoms' charges, and gives any maximum of the density on a bond between two like atoms of a non-metal or metalloid to those atoms.", "Electrons between the atoms, as in an electride, count as an atom's unless the density has a maximum there.", "The remaining notes are on the crystal's structure and ground state.", "Tm is calculated as trivalent, with its 4f electrons held in the core, so their moment and levels are left out. Its PAW file is pslibrary's, regenerated with an added f projector that was set by agreement with VASP."], "values": {"mean_charges_e": {"Tm": 1.56, "Zn": -0.18}, "charges_of_unlike_sites_e": {"Zn1": -0.13, "Zn2": -0.14, "Zn3": -0.19, "Zn4": -0.21}, "mean_basin_volumes_Å3": {"Tm": 16.6, "Zn": 15.1}}, "structure": {"cell": {"a": 8.806, "c": 12.924}, "sites": [["Tm", "6c", 0, 0, 0.3348], ["Zn", "6c", 0, 0, 0.0997], ["Zn", "9d", 0.5, 0, 0.5], ["Zn", "18f", 0.2978, 0, 0], ["Zn", "18h", 0.1621, 0.8379, 0.486]], "relaxed_in": "r²SCAN", "starting_structure": "a measured one from the Crystallography Open Database"}, "ground_state": {"method": "r²SCAN", "program": "our DFT code", "energy_above_hull_meV_per_atom": 0, "magnetic_order_without_4f_moments": "none"}, "run_times": {"this_property": ["Our DFT code, r²SCAN single point with Bader charges (19 atoms, 400 k-points): 29 s on 16 vCPUs (AMD EPYC)."]}}